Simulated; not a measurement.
{"formula": "SrCuScSeS2", "space_group": "Cmcm", "property": "effective masses", "method": {"name": "r²SCAN without spin–orbit coupling or phonons, as the bare bands' conductivity masses, averaged over each edge's carriers at 300 K", "program": "The DFT code and BoltzTraP2 26.3.1", "known_error": "In our tests against HSE06 with spin–orbit coupling, r²SCAN's mean masses were 8% off for the electrons of 12 semiconductors and 13% off for the holes of nine, which were mostly too light."}, "notes": ["A carrier's mass is the harmonic mean over directions.", "The distance to the next band is the least at one k-point, among the states within 0.1 eV of the edge.", "Coordinates of k are in the reciprocal axes of the conventional cell.", "The remaining notes are on the crystal's structure and ground state.", "r²SCAN puts Cu's and Ag's filled d levels too high, so such a compound's gap is typically 0.6 to 1.1 eV too narrow, and can close."], "values": {"electron_mass_mₑ": 0.9, "electron_masses_by_direction_mₑ": {"along a": 0.47, "along c": 1.6, "along b": 1.8}, "electron_density_of_states_mass_mₑ": 1.1, "effective_density_of_conduction_states_at_300_K_per_cm3": 2.7e+19, "conduction_bottom_at": "zone-boundary point k = (0, 1, 0)", "distance_to_the_next_conduction_band_eV": 0.19, "hole_mass_mₑ": 0.77, "hole_masses_by_direction_mₑ": {"along a": 0.38, "along c": 0.97, "along b": 4.5}, "hole_density_of_states_mass_mₑ": 1.1, "effective_density_of_valence_states_at_300_K_per_cm3": 2.8e+19, "valence_top_at": "Γ", "distance_to_the_next_valence_band_eV": 0.03}, "structure": {"cell": {"a": 3.869, "b": 13.177, "c": 10.028}, "sites": [["Sr", "4c", 0, 0.2385, 0.25], ["Cu", "4c", 0, 0.5299, 0.25], ["Sc", "4a", 0, 0, 0], ["Se", "4c", 0, 0.9184, 0.25], ["S", "8f", 0, 0.3725, 0.562]], "relaxed_in": "r²SCAN", "starting_structure": "a calculated one from the Open Quantum Materials Database"}, "ground_state": {"method": "r²SCAN", "program": "dft", "energy_above_hull_meV_per_atom": 24, "magnetic_order": "none"}, "run_times": {"this_property": ["r²SCAN single point with band energies (12 atoms, 48 k-points, bands at 50 k-points): 16 s on 4 vCPUs (AMD EPYC).", "r²SCAN single point with band energies, 5 runs (12 atoms, 48 k-points): from 11 s (bands at 320 k-points) to 16 s (bands at 249 k-points) on 16 vCPUs (AMD EPYC), summing to 65 s.", "BoltzTraP2, band interpolation and Boltzmann transport (12 atoms, 5 bands, 451 irreducible k-points): 14 s on 4 vCPUs (AMD EPYC).", "Together these used 19 vCPU-minutes."]}}